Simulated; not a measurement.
{"formula": "Zn5Te4Se", "space_group": "P3m1", "property": "piezoelectric response", "method": {"name": "r²SCAN+rVV10, from the Berry phases and stresses of strained cells, the Born charges and the vibrations at Γ, at 0 K, with the response to a field in r²SCAN", "program": "dft", "known_error": "In our tests of r²SCAN on three crystals like wurtzite, d₃₃ was 2 to 20% from the measured one, and a soft crystal's coefficients, or those whose electrons' and atoms' parts largely cancel, can be much further off."}, "notes": ["The coefficients are the independent ones of one domain, in Voigt's notation, with x along a and y in the plane of a and b. e is for a held strain, and d for a free crystal. Both change sign in the inverted crystal.", "The values leave out spin–orbit coupling.", "The remaining notes are on the crystal's structure and ground state.", "Without spin–orbit coupling, a narrow gap in r²SCAN+rVV10 of a compound of Sb, Te, Hg or Tl can be too wide as well as too narrow.", "With spin–orbit coupling a gap in r²SCAN+rVV10 is usually too narrow, so it needn't be nearer the real one than the gap without."], "caution": "Some of these results are doubtful; see the notes after them.", "structure": {"cell": {"a": 4.231, "c": 34.802}, "sites": [["Zn", "1a", 0, 0, 0], ["Zn", "1a", 0, 0, 0.193], ["Zn", "1a", 0, 0, 0.3863], ["Zn", "1a", 0, 0, 0.5911], ["Zn", "1a", 0, 0, 0.7955], ["Zn", "1b", "1/3", "2/3", 0.1024], ["Zn", "1b", "1/3", "2/3", 0.2957], ["Zn", "1b", "1/3", "2/3", 0.4888], ["Zn", "1b", "1/3", "2/3", 0.6933], ["Zn", "1b", "1/3", "2/3", 0.8978], ["Te", "1a", 0, 0, 0.0756], ["Te", "1a", 0, 0, 0.2689], ["Te", "1a", 0, 0, 0.4622], ["Te", "1a", 0, 0, 0.6666], ["Te", "1a", 0, 0, 0.8711], ["Te", "1b", "1/3", "2/3", 0.5644], ["Te", "1b", "1/3", "2/3", 0.7689], ["Te", "1b", "1/3", "2/3", 0.9733], ["Se", "1b", "1/3", "2/3", 0.1728], ["Se", "1b", "1/3", "2/3", 0.3661]], "relaxed_in": "r²SCAN+rVV10", "starting_structure": "a calculated one from the Alexandria database"}, "values": {"largest_longitudinal_e_C_per_m2": 0.07, "largest_longitudinal_d_pC_per_N": 1.3, "largest_shear_d_pC_per_N": 2.7, "size_of_hydrostatic_d_pC_per_N": 0.3, "largest_longitudinal_g_mV_m_per_N": 15.3, "largest_thickness_coupling_k2_percent": 0.1, "largest_shear_thickness_coupling_k2_percent": 0.2, "largest_clamped_film_e31f_C_per_m2": 0.09, "largest_harvesting_figure_GPa": 0.1, "e_C_per_m2": {"e15": -0.01, "e22": -0.06, "e31": 0.0, "e33": -0.04}, "d_pC_per_N": {"d15": -0.5, "d22": -1.3, "d31": 0.1, "d33": -0.4}, "elastic_constants_GPa": {"C11": 89.9, "C12": 40.5, "C13": 29.9, "C33": 109, "C44": 20.6, "C14": 0.3}}, "ground_state": {"method": "r²SCAN+rVV10", "program": "dft", "energy_above_hull_meV_per_atom": 23, "magnetic_order": "none"}, "notes_on_the_results": {"notes": ["The longitudinal e is largest in size along (x, y, z) = (0.00, 0.99, 0.11), at −0.07 C/m². Of that, +0.09 comes from the electrons with the atoms held, and −0.16 from the atoms' shifts, to which the vibration at 184 cm⁻¹ (65% Zn and 34% Te, by kinetic energy) gives −0.08.", "A plate's most nearly longitudinal thickness vibration has a coupling k² of up to 0.1%, with the plate's normal along (x, y, z) = (0.00, 0.99, 0.13). Along it, the static permittivity with the cell held is 9.9, and the stiffness against stretching is 89 GPa. A shear thickness vibration's k² is up to 0.2%, with the normal along a. Its motion is along (x, y, z) = (0.00, 1.00, 0.06), with an e of 0.06 C/m² in size and a stiffness at zero field of 24.7 GPa. The static permittivity along that normal is 9.9.", "In a film that its substrate holds in the plane, the transverse coefficient e₃₁,f, which is the charge on its faces for a stretch in the plane, is up to 0.09 C/m² in size, with the film's normal along (x, y, z) = (0.00, 1.00, 0.05). With that normal, e₃₁,f is +0.09 C/m² for a stretch along (x, y, z) = (1.00, 0.00, 0.00), against +0.02 for one across that. Of the +0.09, +0.03 comes from the electrons with the atoms held, and +0.06 from the atoms' shifts, to which the vibration at 184 cm⁻¹ (65% Zn and 34% Te, by kinetic energy) gives +0.11. The harvesting figure e₃₁,f²/ε is up to 0.10 GPa, with the normal along (x, y, z) = (0.00, 1.00, 0.05), where the film's relative permittivity is 9.9.", "In size, the largest longitudinal d is 1.3 pC/N, along (x, y, z) = (0.00, 0.99, 0.10). The largest voltage coefficient g of a plate with electrodes on its faces, which is d over the free crystal's permittivity, both along its normal, is 15.3 mV m/N, along (x, y, z) = (0.00, 0.99, 0.10). The largest shear coefficient of any cut is 2.7 pC/N in size, with the field along a, and the shear in a plane that contains the field. The hydrostatic coefficient, which is the polarisation that an equal pressure on all sides gives, is 0.3 pC/N in size. For a field along the polar axis, in whichever sense gives the larger result, the least of the three principal strain coefficients is −0.1 pC/N. That is no further from zero than its error of 0.8 pC/N, so its sign isn't settled.", "No total e here reaches 0.1 C/m², and two programs' values can differ by 0.02 C/m², so e and the figures that follow from it are rough.", "The lowest vibration at Γ, at 18 cm⁻¹, is too near zero to tell whether the crystal would distort.", "The remaining notes are on the crystal's structure and ground state.", "The ground state's band edges weren't searched for again with spin–orbit coupling, so its gap with that may be too wide."]}, "run_times": {"this_property": ["r²SCAN+rVV10 finite-difference Γ-point phonons with their ground state (20 atoms, 64 k-points): 6.3 min on 16 vCPUs (AMD EPYC).", "r²SCAN DFPT permittivity and Born charges with their ground state (20 atoms, 64 k-points, 242-point k-mesh for the density and further k-points of its own for the field's response): 10 s on one H100 GPU.", "r²SCAN+rVV10 single point with Berry-phase polarisation, 5 runs (20 atoms, 64 k-points): 3.1 to 11 min each on 4 vCPUs, summing to 27 min.", "Together these used 3.5 vCPU-hours and 10 s of an H100."]}}